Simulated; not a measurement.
{"formula": "Y6Fe2Cu", "space_group": "Immm", "property": "electric field gradients and quadrupole couplings", "method": {"name": "r²SCAN", "program": "dft", "known_error": "In our tests on 74 crystals, none a known magnet or with a U, 83 quadrupole couplings lay typically 10% from the measured ones, but small ones can be far off, and in four salts with nearly degenerate d orbitals Fe's Mössbauer splittings were mostly 1.6 to 3 times too large."}, "notes": ["The gradients are for atoms at rest. Vzz is the tensor's principal value of largest size. A coupling is the size of eQVzz/h, for the isotope's tabulated quadrupole moment Q (Stone, IAEA, INDC(NDS)-0833, 2021). A site's number counts its element's sites in the structure's order.", "The gradients are those of the magnetic state, whose order, uneven filling of the orbitals or slight distortion can give a site a gradient or an asymmetry that the structure's symmetry forbids. Where it makes a site's atoms differ, the largest is given. An NQR line leaves out the hyperfine field of that order, which would split it.", "The remaining notes are on the crystal's structure and ground state.", "r²SCAN puts the magnetic metals Cr, Fe and Co too low in energy beside many of their compounds, so one that has been made can seem unstable, most of all where that element is among its competing phases.", "r²SCAN can give a metal moments that are too large, or that the real one lacks, and can choose the wrong order."], "caution": "Some of these results are doubtful; see the notes after them.", "structure": {"cell": {"a": 9.405, "b": 9.7, "c": 9.889}, "sites": [["Y", "8l", 0, 0.1987, 0.1822], ["Y", "8m", 0.3082, 0, 0.2463], ["Y", "8n", 0.3211, 0.2666, 0], ["Fe", "4e", 0.1245, 0, 0], ["Fe", "4i", 0, 0, 0.3904], ["Cu", "2b", 0, 0.5, 0.5], ["Cu", "2d", 0.5, 0, 0.5]], "relaxed_in": "r²SCAN", "starting_structure": "a calculated one from the Alexandria database"}, "values": {"sites": {"Y1": {"Vzz_1e21_V_per_m2": -1.66, "asymmetry": 0.75}, "Y2": {"Vzz_1e21_V_per_m2": 4.64, "asymmetry": 0.79}, "Y3": {"Vzz_1e21_V_per_m2": -4.64, "asymmetry": 0.61}, "Fe1": {"Vzz_1e21_V_per_m2": -3.17, "asymmetry": 0.24}, "Fe2": {"Vzz_1e21_V_per_m2": -1.52, "asymmetry": 0.41}, "Cu1": {"Vzz_1e21_V_per_m2": 2.67, "asymmetry": 0.91, "Vzz_axis": "along a", "isotope": "63Cu", "quadrupole_coupling_size_MHz": 14.2, "highest_NQR_line_MHz": 8.03}, "Cu2": {"Vzz_1e21_V_per_m2": -3.05, "asymmetry": 0.17, "Vzz_axis": "along b", "isotope": "63Cu", "quadrupole_coupling_size_MHz": 16.2, "highest_NQR_line_MHz": 8.14}}}, "ground_state": {"method": "r²SCAN", "program": "dft", "energy_above_hull_meV_per_atom": 100, "magnetic_order": "antiferromagnetic"}, "notes_on_the_results": {"notes": ["By Löwdin's projections, Cu1's d orbitals hold 9.70 electrons, and dxy + dx²−y² − (dxz + dyz)/2 − dz² is +0.02, with z along the axis of Vzz; Cu2's d orbitals hold 9.71 electrons, and dxy + dx²−y² − (dxz + dyz)/2 − dz² is −0.01, with z along the axis of Vzz. These counts move charge from anions to cations, so they compare only between sites with like neighbours, and to about 0.03 electron. A positive imbalance makes Vzz more positive, but uneven p orbitals, which aren't counted, often outweigh it.", "At Y1, Y2, Y3, Fe1 and Fe2, a coarser mesh of k-points may change the gradient by up to a quarter, or by 0.04 × 10²¹ V/m² where it is small.", "Where the asymmetry is near 1, Vzz's sign and axis say little.", "The remaining notes are on the crystal's structure and ground state.", "Against the structure on which the magnetic orders were first compared, the lowest one's relaxation strains the crystal by up to 2.5% and shifts atoms by up to 0.07 Å."]}, "run_times": {"this_property": ["r²SCAN single point with electric field gradients, 2 runs (36 atoms, spin-polarised): 6.9 min (54 k-points) and 6.9 min (108 k-points) on 16 vCPUs.", "r²SCAN single point (36 atoms, 96 k-points, spin-polarised): 9.3 min on 16 vCPUs (Intel Xeon).", "Together these used 6.2 vCPU-hours."]}}